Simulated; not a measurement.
{"formula": "Ra2HgF6", "space_group": "Immm", "property": "spin–orbit splittings at the band edges", "method": {"name": "r²SCAN with spin–orbit coupling", "program": "dft", "known_error": "In our tests on 11 semiconductors with no atom heavier than tellurium, r²SCAN's split-off energies were typically 5% under the measured ones (in Carrier and Wei, arXiv:cond-mat/0403409), while its gaps are usually too narrow, and its spin splittings have had only one test against measurement (Sakano et al., arXiv:1205.3005)."}, "notes": ["The bands, and so the gap, were made self-consistent with spin–orbit coupling, with no atom moved.", "The crystal has an inversion, which with time reversal keeps every level twofold, so no band's spins are split.", "Coordinates of k are in the reciprocal axes of the conventional cell.", "The remaining notes are on the crystal's structure and ground state.", "Nearly all the compounds of Ra from which the hull is built are copies of like elements' compounds, so a missing competing phase is likelier than usual.", "The gap of a halide in r²SCAN is typically 25 to 35% too narrow, by our tests.", "With spin–orbit coupling a gap in r²SCAN is usually too narrow, so it needn't be nearer the real one than the gap without."], "values": {"r²SCAN_gap_without_the_coupling_eV": 3.55, "r²SCAN_gap_with_the_coupling_eV": 3.41, "valence_top_at": "zone-boundary point k = (0.5, 0, 0.5)", "conduction_bottom_at": "Γ", "valence_spin_splitting_meV": 0, "valence_spin_splitting_coefficient_α_eV_Å": 0, "conduction_spin_splitting_meV": 0, "conduction_spin_splitting_coefficient_α_eV_Å": 0}, "structure": {"cell": {"a": 4.369, "b": 6.126, "c": 12.785}, "sites": [["Ra", "4i", 0, 0, 0.3378], ["Hg", "2a", 0, 0, 0], ["F", "4h", 0, 0.2793, 0.5], ["F", "8l", 0, 0.2325, 0.1513]], "relaxed_in": "r²SCAN", "starting_structure": "a guess, made by putting other elements into another crystal's structure, with its cell estimated from like compounds, by learned potentials and a fit to DFT's volumes"}, "ground_state": {"method": "r²SCAN", "program": "dft", "energy_above_hull_meV_per_atom": 51, "magnetic_order": "none"}, "notes_on_the_results": {"notes": ["Without the coupling, neither edge is a threefold level that lies clear of the other bands, so no split-off energy is given."]}, "run_times": {"this_property": ["r²SCAN+SOC single point with band energies (9 atoms, 48 k-points, with a search for the band edges over many further k-points): 2.3 min on 16 vCPUs (Intel Xeon)."]}}